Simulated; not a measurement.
{"reaction": "MgMe2 → MgMe + Me", "what": "Loss of Me from dimethylmagnesium as a radical, in the gas", "ligands": {"Me": "methyl"}, "about": "Each species is calculated as one uncharged molecule in vacuum, in its lowest form found, whatever its form in a real solid, liquid or vapour. Molecules are chosen to fill series, and some have never been made.", "series": ["Loss of Me from MMe2 as a radical, in the gas", "Loss of X from MgX2 as a radical, in the gas", "Loss of Me from MgMeZ as a radical, in the gas"], "method": {"program": "The DFT code, in Gaussian basis sets, with all electrons and scalar relativity (X2C).", "structures": "Shapes, conformers and spins were searched with the learned potential OrbMol-v2. The lowest few of each spin were then relaxed in PBE0-D3(BJ), which also gave the harmonic vibrations. That used x2c-TZVPPall on C and H, and the energies' basis on other atoms.", "energies": "Single points on those structures, each with a search for lower electronic states, in x2c-TZVPPall (quadruple zeta from K on) with added diffuse functions, and with no counterpoise correction. Open shells are unrestricted, and so is a singlet where that lowers it. Each species has the spin that is lowest in ωB97M-V, which is the main method. ωB97M(2) is a double hybrid.", "CCSD(T)": "On restricted Hartree–Fock orbitals, in x2c-TZVPPall, plus MP2's change on going to x2c-QZVPPall with added diffuse functions. Hf to Hg instead have cc-pwCVTZ-PP and cc-pwCVQZ-PP, with core potentials. The valence is correlated, with any shells just under it, and the rest is frozen. It isn't extrapolated to a complete basis.", "thermal_terms": "An ideal gas at 1 bar, of rigid rotors with PBE0-D3(BJ)'s unscaled harmonic vibrations. The entropy of modes under about 100 cm⁻¹ is damped by Grimme's formula. Only one conformer counts, so entropies and free energies of floppy molecules are rough. All the methods share these terms, and the spin–orbit shift.", "charges_and_bond_orders": "Intrinsic charges and spin populations come from the DFT code's own form of intrinsic atomic orbitals, and bond orders are Wiberg–Mayer indices in similar orbitals.", "spin_orbit_coupling": "Only degenerate radicals' first-order lowering is counted, from their PBE0 orbitals, or for a free atom from the DFT code's built-in PBE atom."}, "check_against_measurements": "This reaction counts as unchecked, as the check had too few cases like it. On 36 measured main-group bond enthalpies (nearly all to H, halogens or alkyls, and none of them to Ga or In), ωB97M-V is off by a mean of 10 kJ/mol (3.1%), and passes the marks that were set beforehand.", "check_of_the_search": "Of 139 random reactions that were searched again, with 2.5 times the effort and other random starts, 0 of 263 species and 2 of 32 saddles came out over 4 kJ/mol lower. The largest fall in a barrier was 41 kJ/mol (13%). The reaction enthalpies moved by a mean of 0.1 kJ/mol (0.04%). That leaves out 1 whose repeat hadn't ended.", "products_less_reactants": {"enthalpy_at_298_K_kJ_per_mol": {"ωB97M-V": 275.3, "PBE0-D3(BJ)": 251.7, "r²SCAN-D4": 240.9, "ωB97M(2)": 266.8, "CCSD(T)": 267.7}, "agreement": "The 5 values agree on its sign. They span 34 kJ/mol, or 13% of ωB97M-V's.", "its_parts_kJ_per_mol": {"ωB97M-V electronic energy": 285.7, "spin–orbit shift": 0.0, "PBE0-D3(BJ) zero-point energy": -13.2, "heating to 298 K": 2.9}, "PBE0-D3(BJ)_entropy_at_298_K_J_per_mol_K": 134, "ωB97M-V_Gibbs_energy_at_1_bar_kJ_per_mol": {"298 K": 235, "500 K": 207, "700 K": 178}, "D3(BJ)_dispersion's_part_of_PBE0's_value_kJ_per_mol": 2.1}, "the_broken_bond_in_PBE0-D3(BJ)": {"ligand": "Me", "distances_Å": {"Mg–C": 2.087}, "bond_order": 0.49, "relaxed_force_constant_N_per_m": 159, "ligand's_intrinsic_charge_e": -0.69, "ligand's_Bader_charge_e": -0.78, "electronic_energy_to_part_the_unrelaxed_fragments_kJ_per_mol": 302, "their_relaxation_afterwards_kJ_per_mol": {"the rest": -1, "the ligand": -41}}, "ceilings_on_the_rate": {"method": "A rough ceiling, as no path was searched: the equilibrium constant, times the rate at which the two products would rejoin if every collision of hard spheres 5 Å across did so, and at most kT/h. A barrier to rejoining, a change of spin or the need to line up makes the real rate lower, perhaps by powers of ten. It's the forward rate alone, in the high-pressure limit, so a small molecule at a reactor's pressure can be far slower, and a surface far faster. The rates aren't checked against measurements, and an error of 10 kJ/mol changes one 8-fold at 300 °C. The methods share their entropies, whose error can be tenfold too, and isn't in the spread.", "200 °C": {"log10_of_the_rate_per_s": {"ωB97M-V": -13.2, "PBE0-D3(BJ)": -10.6, "r²SCAN-D4": -9.4, "ωB97M(2)": -12.2, "CCSD(T)": -12.3}, "spread_across_methods_in_powers_of_ten": 3.8, "in_ωB97M-V": {"set_by": "the products' parting", "ΔH_kJ_per_mol": 275, "log10_of_the_prefactor_of_exp(−ΔH/RT)_per_s": 17.1}}, "300 °C": {"log10_of_the_rate_per_s": {"ωB97M-V": -7.9, "PBE0-D3(BJ)": -5.7, "r²SCAN-D4": -4.7, "ωB97M(2)": -7.1, "CCSD(T)": -7.2}, "spread_across_methods_in_powers_of_ten": 3.1, "in_ωB97M-V": {"set_by": "the products' parting", "ΔH_kJ_per_mol": 274, "log10_of_the_prefactor_of_exp(−ΔH/RT)_per_s": 17.1}}, "400 °C": {"log10_of_the_rate_per_s": {"ωB97M-V": -4.1, "PBE0-D3(BJ)": -2.3, "r²SCAN-D4": -1.5, "ωB97M(2)": -3.5, "CCSD(T)": -3.5}, "spread_across_methods_in_powers_of_ten": 2.7, "in_ωB97M-V": {"set_by": "the products' parting", "ΔH_kJ_per_mol": 273, "log10_of_the_prefactor_of_exp(−ΔH/RT)_per_s": 17.0}}}, "species": [{"species": "MgMe2", "name": "dimethylmagnesium", "formula": "C2H6Mg", "spin": "singlet", "starts_relaxed": {"by the learned potential": 16, "by DFT, until clearly higher": 1}, "in_PBE0-D3(BJ)": {"bonds_to_the_centre": [{"ligand": "Me", "count": 2, "distances_Å": {"Mg–C": 2.087}, "bond_order": 0.49, "relaxed_force_constant_N_per_m": 159, "ligand's_intrinsic_charge_e": -0.69}], "angles_degrees": {"C–Mg–C": [180]}, "centre's_charge_e": {"intrinsic": 1.38, "Bader": 1.56}, "dipole_moment_D": 0.01, "highest_filled_level_eV": -6.47, "orbital_gap_eV": 5.78, "zero_point_energy_kJ_per_mol": 179.4, "entropy_at_298_K_J_per_mol_K": 306, "strongest_harmonic_infrared_bands_[cm⁻¹,km/mol]": [[112, 41], [588, 267], [633, 76], [3021, 59], [3102, 76]], "atoms_Å": "Mg 0.000 0.000 0.000; C 1.550 0.895 -1.073; H 1.424 0.774 -2.154; H 1.616 1.970 -0.880; H 2.522 0.465 -0.816; C -1.547 -0.898 1.075; H -1.813 -0.318 1.963; H -1.281 -1.903 1.419; H -2.457 -0.998 0.475"}}, {"species": "MgMe", "name": "methylmagnesium", "formula": "CH3Mg", "spin": "doublet", "⟨S²⟩_in_ωB97M-V": 0.755, "starts_relaxed": {"by the learned potential": 16, "by DFT, until clearly higher": 3}, "in_PBE0-D3(BJ)": {"bonds_to_the_centre": [{"ligand": "Me", "count": 1, "distances_Å": {"Mg–C": 2.115}, "bond_order": 0.54, "relaxed_force_constant_N_per_m": 131, "ligand's_intrinsic_charge_e": -0.7}], "centre's_charge_e": {"intrinsic": 0.7, "Bader": 0.72}, "centre's_intrinsic_spin_population": 0.7, "dipole_moment_D": 0.79, "highest_filled_level_eV": -4.73, "orbital_gap_eV": 2.69, "zero_point_energy_kJ_per_mol": 88.0, "entropy_at_298_K_J_per_mol_K": 245, "strongest_harmonic_infrared_bands_[cm⁻¹,km/mol]": [[499, 20], [1083, 6], [1432, 7], [3024, 41], [3119, 24]], "atoms_Å": "Mg 0.000 0.000 0.000; C -0.607 1.233 -1.607; H -1.585 1.675 -1.402; H -0.677 0.652 -2.531; H 0.112 2.043 -1.763"}}, {"species": "Me", "name": "methyl radical", "formula": "CH3", "smiles": "[CH3]", "spin": "doublet", "⟨S²⟩_in_ωB97M-V": 0.753}], "run_times": ["search over shapes, conformers and spins, with the learned potential OrbMol-v2, 3 runs (4 to 9 atoms): 14 to 16 s each on 4 vCPUs (AMD EPYC).", "PBE0-D3(BJ) relaxations and vibrations, in the DFT code, 3 runs (4 to 9 atoms): 14 to 47 s each on 4 vCPUs (AMD EPYC, Intel Xeon).", "single points in four functionals, with PBE0's charges and bond orders, in the DFT code, 3 runs (4 to 9 atoms): 15 to 54 s each on 4 vCPUs (AMD EPYC).", "CCSD(T) in a triple-zeta basis, and MP2 in a quadruple-zeta one, in the DFT code (9 atoms): 22 s on 8 vCPUs (AMD EPYC).", "CCSD(T) in a triple-zeta basis, and MP2 in a quadruple-zeta one, in the DFT code, 2 runs (4 to 5 atoms): 4 to 20 s each on 4 vCPUs (AMD EPYC).", "PBE0-D3(BJ) single points of the two unrelaxed fragments, in the DFT code (5 atoms): 7 s on 4 vCPUs (AMD EPYC)."]}